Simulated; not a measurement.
{"formula": "Tl3CdMn2Cl9", "space_group": "P-3m1", "property": "band gap", "method": {"name": "HSE06, without phonons or spin–orbit coupling, but for the values that name the coupling", "program": "dft", "known_error": "In our tests on 44 magnetic insulators of 3d metals, HSE06 missed the measured gap, mostly an edge of absorption, by 0.7 eV on average, and was usually too wide."}, "notes": ["Excitations within a partly filled d shell can absorb light far below this gap.", "That is with the moments along c, and is only an estimate, since a magnet's band edges may be other states in the two methods.", "The remaining notes are on the crystal's structure and ground state.", "r²SCAN+U+rVV10 can choose the wrong magnetic order, or give one to a crystal that really has none."], "structure": {"cell": {"a": 7.129, "c": 8.734}, "sites": [["Tl", "1a", 0, 0, 0], ["Tl", "2d", "1/3", "2/3", 0.3359], ["Cd", "1b", 0, 0, 0.5], ["Mn", "2d", "1/3", "2/3", 0.839], ["Cl", "3e", 0.5, 0, 0], ["Cl", "6i", 0.1698, 0.8302, 0.6714]], "relaxed_in": "r²SCAN+U+rVV10 (U = 1.7 eV on Mn)", "starting_structure": "a calculated one from the Alexandria database"}, "values": {"band_gap_eV": 4.24, "gap_type": "indirect", "valence_top_at": "L", "conduction_bottom_at": "Γ", "least_direct_gap_eV": 4.27, "least_direct_gap_at": "Γ", "band_gap_with_spin_orbit_eV": 4.24, "sizes_of_the_largest_moments_within_atomic_spheres_μB": {"Mn": 4.44}}, "ground_state": {"method": "r²SCAN+U+rVV10", "program": "dft", "energy_above_hull_meV_per_atom": 30, "band_gap_eV": 3.5, "band_gap_with_spin_orbit_eV": 3.51, "magnetic_order": "antiferromagnetic"}, "notes_on_the_results": {"notes": ["Spin–orbit coupling doesn't change the gap in r²SCAN+U+rVV10 on this structure, and so is taken not to change HSE06's."]}, "run_times": {"this_property": ["HSE06 single point with band energies (15 atoms, 18 k-points, bands at 2 k-points, spin-polarised): 64 s on 16 vCPUs (Intel Xeon)."]}}